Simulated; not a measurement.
{"formula": "AgNb3O8", "space_group": "Ibam", "property": "point defect", "of": {"defect": "Ag on Nb's site", "site": ["Nb", "8j", 0.245, 0.2338, 0]}, "method": {"name": "HSE06 supercell at one k-point, with the atoms held where r²SCAN left them after a search in PBEsol, and corrected for its size", "program": "VASP 6.6.1, with our DFT code for the band gap and the permittivities, and pydefect 0.10.1 for the correction", "known_error": "This sort of defect wasn't checked systematically, but donors' levels deeper than 0.1 eV were 0.3 eV from measured ones on average, and anion vacancies' 0.5 eV."}, "notes": ["VASP then ran HSE06 on six of the defect's structures and on the perfect cell, with the atoms held. Those are the states that were stable in r²SCAN or might become so, and the hybrid hasn't tested any other charge. The valence-band top is the perfect cell's highest level, moved by r²SCAN's step from its k-point to the true top, and the gap of 3.0 eV is HSE06's by our DFT code.", "Where Ag has a partly filled d or f shell, its levels are less sure, since its structures and spins are r²SCAN's, and a hybrid too can misplace such a shell.", "Each charge's spin was chosen in PBEsol, at a k-point that splits degenerate levels, so a higher one may be the true one. Only the nearest neighbours are listed, so longer bonds may be left out.", "The remaining notes are on the crystal's structure and ground state.", "The measured crystal that matches it was made under high pressure, and may be only metastable at normal pressure.", "A real form can lie above another if it is made at high pressure or temperature. DFT can also misrank two forms, as r²SCAN puts rutile above anatase, and hcp Co above bcc.", "r²SCAN puts Cu's and Ag's filled d levels too high, so such a compound's gap is typically 0.8 to 1.5 eV too narrow, and can close."], "caution": "Some of these results are doubtful; see the notes after them.", "values": {"host_band_gap_eV": 3.04, "stable_charges": [1, 0, -2, -3, -4], "further_charges_may_be_stable": true, "transition_levels": [{"charges": "+1/0", "above_valence_band_eV": 0.1, "below_conduction_band_eV": 2.94}, {"charges": "0/-2", "above_valence_band_eV": 0.64, "below_conduction_band_eV": 2.4}, {"charges": "-2/-3", "above_valence_band_eV": 1.25, "below_conduction_band_eV": 1.79}, {"charges": "-3/-4", "above_valence_band_eV": 2.05, "below_conduction_band_eV": 0.99}]}, "structure": {"cell": {"a": 7.399, "b": 10.355, "c": 7.049}, "sites": [["Ag", "4a", 0, 0, 0.25], ["Nb", "4b", 0.5, 0, 0.25], ["Nb", "8j", 0.245, 0.2338, 0], ["O", "8j", 0.0125, 0.1682, 0], ["O", "8j", 0.1094, 0.5746, 0], ["O", "16k", 0.1925, 0.3581, 0.1994]], "relaxed_in": "r²SCAN", "starting_structure": "a measured one from the Crystallography Open Database"}, "ground_state": {"method": "r²SCAN", "program": "our DFT code", "energy_above_hull_meV_per_atom": 9, "magnetic_order": "none"}, "notes_on_the_results": {"notes": ["Charges from +2 to −4 were calculated, in a supercell of 96 atoms whose images lie 10.2 Å apart. There, at one k-point, VASP relaxed 24 defect structures with PBEsol, and then, with r²SCAN, the best at each charge that the defect held. A relaxation stops, often at its first step in the second functional, once it is predicted to gain under 4 meV more in the first or 8 meV in the second, and that gain is counted. One that runs out of steps may have up to 50 meV left. The size correction (after Kumagai and Oba) uses a static permittivity of 24 to 75 by axis. Of two sites it is on the one that is lowest at a charge of −4, by 0.83 eV in PBEsol. Its other charges were started only there, and on another site its levels may differ.", "As the Fermi level rises through the gap, the defect's charge goes from +1 to 0, then −2, then −3, then −4. (+1/0) lies 0.10 eV above the valence-band top and 2.94 eV below the conduction-band bottom. (0/−2) lies 0.64 eV above the valence-band top and 2.40 eV below the conduction-band bottom. It takes more than one electron at once, but there the charge −1 lies 0.05 eV higher, so near that a negative U isn't shown. (−2/−3) lies 1.25 eV above the valence-band top and 1.79 eV below the conduction-band bottom. (−3/−4) lies 2.05 eV above the valence-band top and 0.99 eV below the conduction-band bottom.", "Counting from the valence-band top, the study from r²SCAN's energies, in the same gap, has (+1/0) at 0.66 eV; (0/−1) at 0.96 eV; (−1/−2) at 1.07 eV; (−2/−3) at 1.53 eV; (−3/−4) at 2.15 eV.", "At a charge of −4, it has 4 O at 2.10 to 2.36 Å, where Nb had 5 O at 1.85 to 2.22 Å. At a charge of −3, with one unpaired electron and 53% of the atoms' spin on one Ag, it has 5 O at 2.01 to 2.43 Å, where Nb had 6 O at 1.85 to 2.37 Å. At a charge of −2, it has 4 O at 1.93 to 2.11 Å, where Nb had 5 O at 1.85 to 2.22 Å, and lies 0.4 Å off the site. At a charge of 0, with two unpaired electrons and 55% of the atoms' spin on one O and one Ag, it has 5 O at 1.94 to 2.29 Å, where Nb had 5 O at 1.85 to 2.22 Å, and lies 0.3 Å off the site. At a charge of +1, with one unpaired electron and 54% of the atoms' spin on one O and two Ag, it has 6 O at 1.95 to 2.23 Å, where Nb had 5 O at 1.85 to 2.22 Å, and lies 0.3 Å off the site.", "At a charge of +1, HSE06 leaves a force of 1.2 eV/Å, net of any in the perfect cell, on an atom, so that state might gain up to some tenths of an eV by relaxing.", "The level (+1/0) lies so near the valence-band top that the charge +1 may not be stable. In such a compound of Nb, HSE06's gap may be too wide as well as too narrow, and the levels' depths err with it.", "The remaining notes are on the crystal's structure and ground state.", "The crystal lies 9 meV per atom above another structure of this formula, one built by analogy with a form of AgTa₃O₈, in space group P2_1/c."]}, "run_times": {"this_property": ["Our DFT code, r²SCAN single point (24 atoms, 45 k-points): 9 s on 4 vCPUs (Intel Xeon).", "Our DFT code, HSE06 single point with band energies (24 atoms, 45 k-points, bands at 2 k-points): 2.2 min on 16 vCPUs (Intel Xeon).", "Our DFT code, r²SCAN single point with band energies (24 atoms, 4×4×4 k-mesh, bands at 4 k-points): 19 s on 4 vCPUs (Intel Xeon).", "Our DFT code, r²SCAN DFPT Γ-point phonons, permittivity and Born charges with their ground state (24 atoms, 72 k-points, 192-point k-mesh for the field's response in a reduced basis): 39 min on 16 vCPUs (Intel Xeon).", "pydefect, finite-size charge corrections, 30 runs: 2 to 5 s each on 4 vCPUs, summing to 98 s.", "Its runs, timed or not, include those on the perfect crystal, and the semilocal search for the defect's structures."]}}